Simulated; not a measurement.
{"formula": "Ag2HgSiTeS3", "space_group": "Cm", "property": "surface energy and band edges", "of": {"face": "(1 1 1)", "terminations": ["S, with Si at 0.32 Å beneath it as cut", "Ag, with S at 0.26 Å beneath it as cut"]}, "method": {"name": "r²SCAN+rVV10 on a slab", "program": "dft"}, "notes": ["The cut breaks 5.1 Ag–S (2.51 to 2.52 Å), 1.7 Ag–Te (2.85 Å), 1.7 Hg–S (2.66 Å) and 1.7 Si–Te (2.53 Å) bonds per nm², for the two new faces together.", "The slab's two sides differ, so its energy and stress are their means, and any pair of numbers is in the order of the terminations.", "The slab is bare and stoichiometric. A learned potential (PET-OMat) chose its cut.", "The values leave out spin–orbit coupling.", "The remaining notes are on the crystal's structure and ground state.", "r²SCAN+rVV10 puts Cu's and Ag's filled d levels too high, so such a compound's gap is typically 0.6 to 1.1 eV too narrow, and can close."], "caution": "Some of these results are doubtful; see the notes after them.", "structure": {"cell": {"a": 8.231, "b": 7.89, "c": 7.065, "beta": 124.13}, "sites": [["Ag", "4b", 0, 0.2003, 0], ["Hg", "2a", 0.4474, 0, 0.4881], ["Si", "2a", 0.9356, 0, 0.4558], ["Te", "2a", 0.3026, 0, 0.7521], ["S", "2a", 0.8252, 0, 0.6646], ["S", "4b", 0.3562, 0.2822, 0.2413]], "relaxed_in": "r²SCAN+rVV10", "starting_structure": "a calculated one from the Open Quantum Materials Database", "slab": {"atoms": 48, "thickness_A": 19.5, "surface_cell": {"a": 5.7, "b": 10.59, "gamma": 75.8}}}, "values": {"mean_surface_energy_J_per_m2": null, "ionisation_energy_eV": null, "electron_affinity_eV": null}, "ground_state": {"method": "r²SCAN+rVV10", "program": "dft", "energy_above_hull_meV_per_atom": 68, "magnetic_order": "none"}, "notes_on_the_results": {"notes": ["As cut, the slab has an electric field inside, from a polar cut or from charge that passes between its sides, and it wasn't relaxed. Another termination of this face needn't have one. Such a field tilts a slab's levels, and makes its energy depend on its thickness. So its figures are unreliable, and none is given as a value."], "on_the_method": {"known_error": "None applies, since it gives no value."}}, "run_times": {"this_property": ["The learned potential PET-OMat, first guess at the structure, which DFT may not use (8 atoms): 9 s on 4 vCPUs (Intel Xeon).", "The learned potential PET-OMat, screening and relaxations of candidate slabs, 4 runs (at most 128 atoms): from 98 s (1 face) to 5.9 min (13 faces) on 16 vCPUs, summing to 11 min.", "r²SCAN+rVV10 single point, 21 runs: from 16 s (16 atoms, 84 k-points) to 5.9 min (96 atoms, 30 k-points, cell with vacuum) on 16 vCPUs (AMD EPYC), summing to 36 min.", "r²SCAN+rVV10 single point, 3 runs: from 19 s (8 atoms, 150 k-points) to 45 s (16 atoms, 84 k-points) on 4 vCPUs, summing to 91 s.", "r²SCAN+rVV10 relaxation in a fixed cell, 3 runs (12 k-points, cell with vacuum): from 2.2 min (48 atoms, 10 steps) to 3.7 min (64 atoms, 9 steps) on 16 vCPUs (AMD EPYC), summing to 8.2 min.", "r²SCAN+rVV10 single point with band energies (64 atoms, 12 k-points, bands at 17 k-points, cell with vacuum): 2.1 min on 16 vCPUs (AMD EPYC).", "r²SCAN+rVV10 single point with band energies, 2 runs (8 atoms, bands at 1 k-point): 9 s (75 k-points) and 12 s (100 k-points) on 4 vCPUs (AMD EPYC).", "HSE06 single point with band energies (8 atoms, 75 k-points, bands at 3 k-points): 24 s on 16 vCPUs (AMD EPYC).", "HSE06 single point (48 atoms, 6 k-points, cell with vacuum): 2.7 min on 16 vCPUs (AMD EPYC).", "Together these used 16 vCPU-hours.", "These runs were for 6 cuts of its faces together."]}}